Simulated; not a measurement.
{"formula": "CrCl3", "space_group": "C2/m", "property": "the band gap in LAK, TASK, mTASK or HLE17, semilocal stand-ins for a hybrid", "method": {"name": "a meta-GGA made for gaps, starting from the crystal as relaxed in r²SCAN+U+rVV10 (U = 1 eV on Cr)", "program": "VASP 6.6.1", "settings": {"functional": "HLE17"}, "run_in": "HLE17", "in_general": "Each meta-GGA is self-consistent on the ground state's structure and magnetic order, without spin–orbit coupling. Against measured gaps, our mean signed errors for s–p semiconductors and for insulators over 4.5 eV were: TASK +0.1 and −0.5 eV, mTASK +0.4 and +0.5, LAK −0.2 and −2.4, HLE17 −0.3 and −1.7, and r²SCAN −0.6 and −2.5. All were low for oxides with empty d shells, and TASK averaged −0.7 in oxides and fluorides. VASP gives the levels, and our own scripts find the band edges. Any check in GPAW calls Libxc through a wrapper of our own for LAK and HLE17, and makes some of its PAW files afresh.", "caveats": ["HLE17's authors scaled its exchange and correlation empirically, partly to match semiconductors' measured band gaps, and this crystal may have been among those used.", "An early structure has it in P3₂12. This is the accepted one at room temperature, in C2/m."]}, "values": {"band_gap_in_HLE17_in_eV": 2.12, "excess_of_the_least_direct_gap_over_the_band_gap_in_HLE17_in_eV": 0.11}, "structure": {"cell": {"a": 5.976, "b": 10.345, "c": 6.086, "beta": 108.55}, "sites": [["Cr", "4g", 0, 0.1666, 0], ["Cl", "4i", 0.2211, 0, 0.2331], ["Cl", "8j", 0.251, 0.3236, 0.2307]], "relaxed_in": "r²SCAN+U+rVV10 (U = 1 eV on Cr)", "starting_structure": "a calculated one from the Materials Project"}, "notes_on_the_results": {"notes": ["Band gap in HLE17, by VASP, on the structure and in the magnetic order that r²SCAN+U+rVV10 gave: 2.12 eV, indirect, from the zone-boundary point k = (0, 1, 0) to a point near k = (0.17, 1, 0.33). Both edges belong to the majority spin. The least direct gap within one spin is 2.23 eV, at the zone-boundary point k = (0.5, 0.5, 0). Here k is in the reciprocal axes of the conventional cell.", "Band gap in r²SCAN+U+rVV10 itself, by our DFT code in the ground state: 2.58 eV, indirect, from the zone-boundary point k = (0, 1, 0) to a point near k = (0.14, 1, 0.36).", "Moments within atomic spheres in HLE17: Cr 2.94 μB (r²SCAN+U+rVV10 has 2.74)."]}, "run_times": {"this_calculation": ["VASP, HLE17 ground state and band-edge search, including its r²SCAN start (8 atoms, 60 k-points, spin-polarised): 7.2 min on 16 vCPUs (AMD EPYC)."]}}